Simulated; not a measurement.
{"series": "A molecule breaks one of a surface atom's bonds (the etchant: H₂O; the proton's relay: none; the atom's end groups: (NH₂); the atom's bonds to the solid: 3; the kind of bond: an end group's)", "what_changes": "the surface and its site", "about": "These values are gathered from the members' own records, and the series may have further members that aren't given here. A pair of members is compared in the methods that have both. The methods disagree on it if two put it in opposite orders, each by more than any stated margin, and it's otherwise too close to tell if one is within that margin. Signs are counted likewise. A percentage is null where the mean size is within the margin. Agreement between methods doesn't show that they're right.", "quantities": [{"quantity": "the barrier from the lowest earlier minimum on the surface to the saddle, in eV", "methods_and_checks": [{"for": ["Si(100)-(2×1), with one NH₂ and one H on each dimer, and every NH₂ on the same side of the row; site 1; (*Si)₂(*SiH)Si(NH₂); bond to NH₂", "α-cristobalite SiO₂(101) with 4.9 NH₂ per nm²; site 1; (*O)₃Si(NH₂); bond to NH₂", "α-cristobalite SiO₂(101) with 4.9 single silanols per nm²; site 1; (*O)₃Si(NH₂); bond to NH₂", "β-Si₃N₄(10-10) with 4.5 NH₂ and 4.5 NH per nm²; site 1; (*N)₃Si(NH₂); bond to NH₂"], "about": "Plane-wave PAW DFT on slabs in VASP 6.6.1, with no zero-point terms. A learned potential proposed the structures, r²SCAN+rVV10 converged them, and any other method is a single point on those. Where 17 saddles from the same search were set against experiments, mostly for small molecules on silicon and metals, r²SCAN+rVV10's energy from the gas was off by 0.38 eV on average (70% of their mean size), and too low in 16. Against seven measured activation energies of eliminations from silanes, halodisilanes and germanes in the gas, r²SCAN+rVV10 with zero-point terms was off by 0.18 eV on average (8%), and missed our mark on the changes between like reactions (0.28 eV off, or about 100% of their mean size). On those molecules ωB97M-V (7%) and CCSD(T) (5%) met our marks. The highest step of one atom's removal didn't predict the measured activation energies of eight whole etches of Si and SiO₂, and missed our mark. Three of those, all by halogens or their atoms, had a stage for which no path to a stable product was found, and the other five were off by 0.8 eV on average (about 80%). These checks, and any counts of repeated searches, are from calculations in our DFT code, another code. The quickest 26 of 28 steps that were searched afresh in both codes had the same sort of outcome, though in one a search found only a part of the path. Their r²SCAN+rVV10 barriers and other energies differed by a mean 0.018 eV (under 2%), and by at most 0.05 eV but for two reaction energies (0.13 and 0.28 eV), whose searches probably found different products. The other 2 weren't compared. RPBE has no dispersion term, so can put a state that dispersion binds, as it does a large adsorbed molecule, far too high. The methods' agreement is therefore also counted without it. A value “on a cluster” is a hybrid's on the slab, corrected to the named method on a cluster that is cut from it, and so isn't independent of that hybrid's."}, {"for": ["amorphous Si₂N₂O with 1.7 NH₂, 3.4 OH and 3.4 NH per nm²; site 2; (*N)(*O)₂Si(NH₂); bond to NH₂", "amorphous Si₃N₄ with 4.3 NH₂ and 4.3 NH per nm²; site 1; (*N)₃Si(NH₂); bond to NH₂", "amorphous Si₃N₄ with 4.3 NH₂ and 4.3 NH per nm²; site 2; (*N)₂(*NH)Si(NH₂); bond to NH₂", "amorphous Si₃N₄ with 4.3 NH₂ and 4.3 NH per nm²; site 3; (*N)₃Si(NH₂); bond to NH₂"], "about": "Plane-wave PAW DFT on slabs in VASP 6.6.1, with no zero-point terms. A learned potential proposed the structures, r²SCAN+rVV10 converged them, and any other method is a single point on those. Where 17 saddles from the same search were set against experiments, mostly for small molecules on silicon and metals, r²SCAN+rVV10's energy from the gas was off by 0.38 eV on average (70% of their mean size), and too low in 16. Against seven measured activation energies of eliminations from silanes, halodisilanes and germanes in the gas, r²SCAN+rVV10 with zero-point terms was off by 0.18 eV on average (8%), and missed our mark on the changes between like reactions (0.28 eV off, or about 100% of their mean size). On those molecules ωB97M-V (7%) and CCSD(T) (5%) met our marks. The highest step of one atom's removal didn't predict the measured activation energies of eight whole etches of Si and SiO₂, and missed our mark. Three of those, all by halogens or their atoms, had a stage for which no path to a stable product was found, and the other five were off by 0.8 eV on average (about 80%). These checks, and any counts of repeated searches, are from calculations in our DFT code, another code. The quickest 26 of 28 steps that were searched afresh in both codes had the same sort of outcome, though in one a search found only a part of the path. Their r²SCAN+rVV10 barriers and other energies differed by a mean 0.018 eV (under 2%), and by at most 0.05 eV but for two reaction energies (0.13 and 0.28 eV), whose searches probably found different products. The other 2 weren't compared. RPBE has no dispersion term, so can put a state that dispersion binds, as it does a large adsorbed molecule, far too high. The methods' agreement is therefore also counted without it."}], "members": [{"member": "Si(100)-(2×1), with one NH₂ and one H on each dimer, and every NH₂ on the same side of the row; site 1; (*Si)₂(*SiH)Si(NH₂); bond to NH₂", "r²SCAN+rVV10": 0.85, "HSE06-D3(BJ)": 0.95, "rev-vdW-DF2": 0.72, "RPBE": 1.01, "ωB97M-V on a cluster": 0.86}, {"member": "amorphous Si₂N₂O with 1.7 NH₂, 3.4 OH and 3.4 NH per nm²; site 2; (*N)(*O)₂Si(NH₂); bond to NH₂", "note": "Its own record lists a doubt.", "r²SCAN+rVV10": 1.36, "HSE06-D3(BJ)": 1.44, "rev-vdW-DF2": 1.23, "RPBE": 1.26}, {"member": "amorphous Si₃N₄ with 4.3 NH₂ and 4.3 NH per nm²; site 1; (*N)₃Si(NH₂); bond to NH₂", "note": "Its own record lists a doubt.", "r²SCAN+rVV10": 1.38, "HSE06-D3(BJ)": 1.46, "rev-vdW-DF2": 1.28, "RPBE": 1.42}, {"member": "amorphous Si₃N₄ with 4.3 NH₂ and 4.3 NH per nm²; site 2; (*N)₂(*NH)Si(NH₂); bond to NH₂", "note": "Other bonds changed too, so its value isn't this step's."}, {"member": "amorphous Si₃N₄ with 4.3 NH₂ and 4.3 NH per nm²; site 3; (*N)₃Si(NH₂); bond to NH₂", "note": "Its own record lists a doubt.", "r²SCAN+rVV10": 1.58, "HSE06-D3(BJ)": 1.68, "rev-vdW-DF2": 1.46, "RPBE": 1.65}, {"member": "α-cristobalite SiO₂(101) with 4.9 NH₂ per nm²; site 1; (*O)₃Si(NH₂); bond to NH₂", "note": "Its own record lists a doubt.", "r²SCAN+rVV10": 1.4, "CCSD(T) on a cluster": 1.61, "HSE06-D3(BJ)": 1.48, "rev-vdW-DF2": 1.32, "RPBE": 1.47, "ωB97M-V on a cluster": 1.54}, {"member": "α-cristobalite SiO₂(101) with 4.9 single silanols per nm²; site 1; (*O)₃Si(NH₂); bond to NH₂", "r²SCAN+rVV10": 1.47, "CCSD(T) on a cluster": 1.65, "HSE06-D3(BJ)": 1.54, "rev-vdW-DF2": 1.4, "RPBE": 1.53, "ωB97M-V on a cluster": 1.56}, {"member": "β-Si₃N₄(10-10) with 4.5 NH₂ and 4.5 NH per nm²; site 1; (*N)₃Si(NH₂); bond to NH₂", "r²SCAN+rVV10": 1.25, "CCSD(T) on a cluster": 1.4, "HSE06-D3(BJ)": 1.32, "rev-vdW-DF2": 1.18, "RPBE": 1.44, "ωB97M-V on a cluster": 1.32}], "agreement": {"margin": 0.03, "all methods but RPBE and ωB97M-V on a cluster and CCSD(T) on a cluster": {"on_each_member's_sign": {"agree": 7, "disagree": 0}, "on_each_pair's_order": {"agree": 19, "disagree": 0, "too_close_to_tell": 2}}, "all methods": {"on_each_member's_sign": {"agree": 7, "disagree": 0}, "on_each_pair's_order": {"agree": 15, "disagree": 1, "too_close_to_tell": 5}}, "HSE06-D3(BJ) against r²SCAN+rVV10": {"on_each_member's_sign": {"agree": 7, "disagree": 0}, "on_each_pair's_order": {"agree": 19, "disagree": 0, "too_close_to_tell": 2}, "mean_difference": 0.0829, "mean_absolute_difference_as_percent_of_the_mean_size": 6.2, "mean_absolute_difference_in_changes_between_members_as_percent_of_their_mean_size": 5.6}, "rev-vdW-DF2 against r²SCAN+rVV10": {"on_each_member's_sign": {"agree": 7, "disagree": 0}, "on_each_pair's_order": {"agree": 19, "disagree": 0, "too_close_to_tell": 2}, "mean_difference": -0.1, "mean_absolute_difference_as_percent_of_the_mean_size": 7.5, "mean_absolute_difference_in_changes_between_members_as_percent_of_their_mean_size": 12.7}, "RPBE against r²SCAN+rVV10": {"on_each_member's_sign": {"agree": 7, "disagree": 0}, "on_each_pair's_order": {"agree": 16, "disagree": 1, "too_close_to_tell": 4}, "mean_difference": 0.07, "mean_absolute_difference_as_percent_of_the_mean_size": 7.4, "mean_absolute_difference_in_changes_between_members_as_percent_of_their_mean_size": 41.9}, "ωB97M-V on a cluster against r²SCAN+rVV10": {"on_each_member's_sign": {"agree": 4, "disagree": 0}, "on_each_pair's_order": {"agree": 5, "disagree": 0, "too_close_to_tell": 1}, "mean_difference": 0.0775, "mean_absolute_difference_as_percent_of_the_mean_size": 6.2, "mean_absolute_difference_in_changes_between_members_as_percent_of_their_mean_size": 20.4}, "CCSD(T) on a cluster against r²SCAN+rVV10": {"on_each_member's_sign": {"agree": 3, "disagree": 0}, "on_each_pair's_order": {"agree": 3, "disagree": 0}, "mean_difference": 0.18, "mean_absolute_difference_as_percent_of_the_mean_size": 13.1, "mean_absolute_difference_in_changes_between_members_as_percent_of_their_mean_size": 27.3}}}, {"quantity": "the largest rise on the whole way from the reactants to the products, any desorption included, in eV", "methods_and_checks": [{"for": ["Si(100)-(2×1), with one NH₂ and one H on each dimer, and every NH₂ on the same side of the row; site 1; (*Si)₂(*SiH)Si(NH₂); bond to NH₂", "α-cristobalite SiO₂(101) with 4.9 NH₂ per nm²; site 1; (*O)₃Si(NH₂); bond to NH₂", "α-cristobalite SiO₂(101) with 4.9 single silanols per nm²; site 1; (*O)₃Si(NH₂); bond to NH₂", "β-Si₃N₄(10-10) with 4.5 NH₂ and 4.5 NH per nm²; site 1; (*N)₃Si(NH₂); bond to NH₂"], "about": "Plane-wave PAW DFT on slabs in VASP 6.6.1, with no zero-point terms. A learned potential proposed the structures, r²SCAN+rVV10 converged them, and any other method is a single point on those. Where 17 saddles from the same search were set against experiments, mostly for small molecules on silicon and metals, r²SCAN+rVV10's energy from the gas was off by 0.38 eV on average (70% of their mean size), and too low in 16. Against seven measured activation energies of eliminations from silanes, halodisilanes and germanes in the gas, r²SCAN+rVV10 with zero-point terms was off by 0.18 eV on average (8%), and missed our mark on the changes between like reactions (0.28 eV off, or about 100% of their mean size). On those molecules ωB97M-V (7%) and CCSD(T) (5%) met our marks. The highest step of one atom's removal didn't predict the measured activation energies of eight whole etches of Si and SiO₂, and missed our mark. Three of those, all by halogens or their atoms, had a stage for which no path to a stable product was found, and the other five were off by 0.8 eV on average (about 80%). These checks, and any counts of repeated searches, are from calculations in our DFT code, another code. The quickest 26 of 28 steps that were searched afresh in both codes had the same sort of outcome, though in one a search found only a part of the path. Their r²SCAN+rVV10 barriers and other energies differed by a mean 0.018 eV (under 2%), and by at most 0.05 eV but for two reaction energies (0.13 and 0.28 eV), whose searches probably found different products. The other 2 weren't compared. RPBE has no dispersion term, so can put a state that dispersion binds, as it does a large adsorbed molecule, far too high. The methods' agreement is therefore also counted without it. A value “on a cluster” is a hybrid's on the slab, corrected to the named method on a cluster that is cut from it, and so isn't independent of that hybrid's."}, {"for": ["amorphous Si₂N₂O with 1.7 NH₂, 3.4 OH and 3.4 NH per nm²; site 2; (*N)(*O)₂Si(NH₂); bond to NH₂", "amorphous Si₃N₄ with 4.3 NH₂ and 4.3 NH per nm²; site 1; (*N)₃Si(NH₂); bond to NH₂", "amorphous Si₃N₄ with 4.3 NH₂ and 4.3 NH per nm²; site 2; (*N)₂(*NH)Si(NH₂); bond to NH₂", "amorphous Si₃N₄ with 4.3 NH₂ and 4.3 NH per nm²; site 3; (*N)₃Si(NH₂); bond to NH₂"], "about": "Plane-wave PAW DFT on slabs in VASP 6.6.1, with no zero-point terms. A learned potential proposed the structures, r²SCAN+rVV10 converged them, and any other method is a single point on those. Where 17 saddles from the same search were set against experiments, mostly for small molecules on silicon and metals, r²SCAN+rVV10's energy from the gas was off by 0.38 eV on average (70% of their mean size), and too low in 16. Against seven measured activation energies of eliminations from silanes, halodisilanes and germanes in the gas, r²SCAN+rVV10 with zero-point terms was off by 0.18 eV on average (8%), and missed our mark on the changes between like reactions (0.28 eV off, or about 100% of their mean size). On those molecules ωB97M-V (7%) and CCSD(T) (5%) met our marks. The highest step of one atom's removal didn't predict the measured activation energies of eight whole etches of Si and SiO₂, and missed our mark. Three of those, all by halogens or their atoms, had a stage for which no path to a stable product was found, and the other five were off by 0.8 eV on average (about 80%). These checks, and any counts of repeated searches, are from calculations in our DFT code, another code. The quickest 26 of 28 steps that were searched afresh in both codes had the same sort of outcome, though in one a search found only a part of the path. Their r²SCAN+rVV10 barriers and other energies differed by a mean 0.018 eV (under 2%), and by at most 0.05 eV but for two reaction energies (0.13 and 0.28 eV), whose searches probably found different products. The other 2 weren't compared. RPBE has no dispersion term, so can put a state that dispersion binds, as it does a large adsorbed molecule, far too high. The methods' agreement is therefore also counted without it."}], "members": [{"member": "Si(100)-(2×1), with one NH₂ and one H on each dimer, and every NH₂ on the same side of the row; site 1; (*Si)₂(*SiH)Si(NH₂); bond to NH₂", "r²SCAN+rVV10": 0.85, "HSE06-D3(BJ)": 0.95, "rev-vdW-DF2": 0.72, "RPBE": 1.01, "ωB97M-V on a cluster": 0.86}, {"member": "amorphous Si₂N₂O with 1.7 NH₂, 3.4 OH and 3.4 NH per nm²; site 2; (*N)(*O)₂Si(NH₂); bond to NH₂", "note": "Its own record lists a doubt.", "r²SCAN+rVV10": 1.36, "HSE06-D3(BJ)": 1.44, "rev-vdW-DF2": 1.23, "RPBE": 1.26}, {"member": "amorphous Si₃N₄ with 4.3 NH₂ and 4.3 NH per nm²; site 1; (*N)₃Si(NH₂); bond to NH₂", "note": "Its own record lists a doubt.", "r²SCAN+rVV10": 1.38, "HSE06-D3(BJ)": 1.46, "rev-vdW-DF2": 1.28, "RPBE": 1.42}, {"member": "amorphous Si₃N₄ with 4.3 NH₂ and 4.3 NH per nm²; site 2; (*N)₂(*NH)Si(NH₂); bond to NH₂", "note": "Other bonds changed too, so its value isn't this step's."}, {"member": "amorphous Si₃N₄ with 4.3 NH₂ and 4.3 NH per nm²; site 3; (*N)₃Si(NH₂); bond to NH₂", "note": "Its own record lists a doubt.", "r²SCAN+rVV10": 1.58, "HSE06-D3(BJ)": 1.68, "rev-vdW-DF2": 1.46, "RPBE": 1.65}, {"member": "α-cristobalite SiO₂(101) with 4.9 NH₂ per nm²; site 1; (*O)₃Si(NH₂); bond to NH₂", "note": "Its own record lists a doubt.", "r²SCAN+rVV10": 1.4, "CCSD(T) on a cluster": 1.61, "HSE06-D3(BJ)": 1.48, "rev-vdW-DF2": 1.32, "RPBE": 1.47, "ωB97M-V on a cluster": 1.54}, {"member": "α-cristobalite SiO₂(101) with 4.9 single silanols per nm²; site 1; (*O)₃Si(NH₂); bond to NH₂", "r²SCAN+rVV10": 1.47, "CCSD(T) on a cluster": 1.65, "HSE06-D3(BJ)": 1.54, "rev-vdW-DF2": 1.4, "RPBE": 1.53, "ωB97M-V on a cluster": 1.56}, {"member": "β-Si₃N₄(10-10) with 4.5 NH₂ and 4.5 NH per nm²; site 1; (*N)₃Si(NH₂); bond to NH₂", "r²SCAN+rVV10": 1.25, "CCSD(T) on a cluster": 1.4, "HSE06-D3(BJ)": 1.32, "rev-vdW-DF2": 1.18, "RPBE": 1.44, "ωB97M-V on a cluster": 1.32}], "agreement": {"margin": 0.03, "all methods but RPBE and ωB97M-V on a cluster and CCSD(T) on a cluster": {"on_each_member's_sign": {"agree": 7, "disagree": 0}, "on_each_pair's_order": {"agree": 19, "disagree": 0, "too_close_to_tell": 2}}, "all methods": {"on_each_member's_sign": {"agree": 7, "disagree": 0}, "on_each_pair's_order": {"agree": 15, "disagree": 1, "too_close_to_tell": 5}}, "HSE06-D3(BJ) against r²SCAN+rVV10": {"on_each_member's_sign": {"agree": 7, "disagree": 0}, "on_each_pair's_order": {"agree": 19, "disagree": 0, "too_close_to_tell": 2}, "mean_difference": 0.0829, "mean_absolute_difference_as_percent_of_the_mean_size": 6.2, "mean_absolute_difference_in_changes_between_members_as_percent_of_their_mean_size": 5.6}, "rev-vdW-DF2 against r²SCAN+rVV10": {"on_each_member's_sign": {"agree": 7, "disagree": 0}, "on_each_pair's_order": {"agree": 19, "disagree": 0, "too_close_to_tell": 2}, "mean_difference": -0.1, "mean_absolute_difference_as_percent_of_the_mean_size": 7.5, "mean_absolute_difference_in_changes_between_members_as_percent_of_their_mean_size": 12.7}, "RPBE against r²SCAN+rVV10": {"on_each_member's_sign": {"agree": 7, "disagree": 0}, "on_each_pair's_order": {"agree": 16, "disagree": 1, "too_close_to_tell": 4}, "mean_difference": 0.07, "mean_absolute_difference_as_percent_of_the_mean_size": 7.4, "mean_absolute_difference_in_changes_between_members_as_percent_of_their_mean_size": 41.9}, "ωB97M-V on a cluster against r²SCAN+rVV10": {"on_each_member's_sign": {"agree": 4, "disagree": 0}, "on_each_pair's_order": {"agree": 5, "disagree": 0, "too_close_to_tell": 1}, "mean_difference": 0.0775, "mean_absolute_difference_as_percent_of_the_mean_size": 6.2, "mean_absolute_difference_in_changes_between_members_as_percent_of_their_mean_size": 20.4}, "CCSD(T) on a cluster against r²SCAN+rVV10": {"on_each_member's_sign": {"agree": 3, "disagree": 0}, "on_each_pair's_order": {"agree": 3, "disagree": 0}, "mean_difference": 0.18, "mean_absolute_difference_as_percent_of_the_mean_size": 13.1, "mean_absolute_difference_in_changes_between_members_as_percent_of_their_mean_size": 27.3}}}, {"quantity": "the saddle's energy from the gas, in eV", "methods_and_checks": [{"for": ["Si(100)-(2×1), with one NH₂ and one H on each dimer, and every NH₂ on the same side of the row; site 1; (*Si)₂(*SiH)Si(NH₂); bond to NH₂", "α-cristobalite SiO₂(101) with 4.9 NH₂ per nm²; site 1; (*O)₃Si(NH₂); bond to NH₂", "α-cristobalite SiO₂(101) with 4.9 single silanols per nm²; site 1; (*O)₃Si(NH₂); bond to NH₂", "β-Si₃N₄(10-10) with 4.5 NH₂ and 4.5 NH per nm²; site 1; (*N)₃Si(NH₂); bond to NH₂"], "about": "Plane-wave PAW DFT on slabs in VASP 6.6.1, with no zero-point terms. A learned potential proposed the structures, r²SCAN+rVV10 converged them, and any other method is a single point on those. Where 17 saddles from the same search were set against experiments, mostly for small molecules on silicon and metals, r²SCAN+rVV10's energy from the gas was off by 0.38 eV on average (70% of their mean size), and too low in 16. Against seven measured activation energies of eliminations from silanes, halodisilanes and germanes in the gas, r²SCAN+rVV10 with zero-point terms was off by 0.18 eV on average (8%), and missed our mark on the changes between like reactions (0.28 eV off, or about 100% of their mean size). On those molecules ωB97M-V (7%) and CCSD(T) (5%) met our marks. The highest step of one atom's removal didn't predict the measured activation energies of eight whole etches of Si and SiO₂, and missed our mark. Three of those, all by halogens or their atoms, had a stage for which no path to a stable product was found, and the other five were off by 0.8 eV on average (about 80%). These checks, and any counts of repeated searches, are from calculations in our DFT code, another code. The quickest 26 of 28 steps that were searched afresh in both codes had the same sort of outcome, though in one a search found only a part of the path. Their r²SCAN+rVV10 barriers and other energies differed by a mean 0.018 eV (under 2%), and by at most 0.05 eV but for two reaction energies (0.13 and 0.28 eV), whose searches probably found different products. The other 2 weren't compared. RPBE has no dispersion term, so can put a state that dispersion binds, as it does a large adsorbed molecule, far too high. The methods' agreement is therefore also counted without it. A value “on a cluster” is a hybrid's on the slab, corrected to the named method on a cluster that is cut from it, and so isn't independent of that hybrid's."}, {"for": ["amorphous Si₂N₂O with 1.7 NH₂, 3.4 OH and 3.4 NH per nm²; site 2; (*N)(*O)₂Si(NH₂); bond to NH₂", "amorphous Si₃N₄ with 4.3 NH₂ and 4.3 NH per nm²; site 1; (*N)₃Si(NH₂); bond to NH₂", "amorphous Si₃N₄ with 4.3 NH₂ and 4.3 NH per nm²; site 2; (*N)₂(*NH)Si(NH₂); bond to NH₂", "amorphous Si₃N₄ with 4.3 NH₂ and 4.3 NH per nm²; site 3; (*N)₃Si(NH₂); bond to NH₂"], "about": "Plane-wave PAW DFT on slabs in VASP 6.6.1, with no zero-point terms. A learned potential proposed the structures, r²SCAN+rVV10 converged them, and any other method is a single point on those. Where 17 saddles from the same search were set against experiments, mostly for small molecules on silicon and metals, r²SCAN+rVV10's energy from the gas was off by 0.38 eV on average (70% of their mean size), and too low in 16. Against seven measured activation energies of eliminations from silanes, halodisilanes and germanes in the gas, r²SCAN+rVV10 with zero-point terms was off by 0.18 eV on average (8%), and missed our mark on the changes between like reactions (0.28 eV off, or about 100% of their mean size). On those molecules ωB97M-V (7%) and CCSD(T) (5%) met our marks. The highest step of one atom's removal didn't predict the measured activation energies of eight whole etches of Si and SiO₂, and missed our mark. Three of those, all by halogens or their atoms, had a stage for which no path to a stable product was found, and the other five were off by 0.8 eV on average (about 80%). These checks, and any counts of repeated searches, are from calculations in our DFT code, another code. The quickest 26 of 28 steps that were searched afresh in both codes had the same sort of outcome, though in one a search found only a part of the path. Their r²SCAN+rVV10 barriers and other energies differed by a mean 0.018 eV (under 2%), and by at most 0.05 eV but for two reaction energies (0.13 and 0.28 eV), whose searches probably found different products. The other 2 weren't compared. RPBE has no dispersion term, so can put a state that dispersion binds, as it does a large adsorbed molecule, far too high. The methods' agreement is therefore also counted without it."}], "members": [{"member": "Si(100)-(2×1), with one NH₂ and one H on each dimer, and every NH₂ on the same side of the row; site 1; (*Si)₂(*SiH)Si(NH₂); bond to NH₂", "r²SCAN+rVV10": 0.3, "HSE06-D3(BJ)": 0.43, "rev-vdW-DF2": 0.2, "RPBE": 0.82, "ωB97M-V on a cluster": 0.36}, {"member": "amorphous Si₂N₂O with 1.7 NH₂, 3.4 OH and 3.4 NH per nm²; site 2; (*N)(*O)₂Si(NH₂); bond to NH₂", "note": "Its own record lists a doubt.", "r²SCAN+rVV10": 0.45, "HSE06-D3(BJ)": 0.58, "rev-vdW-DF2": 0.41, "RPBE": 0.98}, {"member": "amorphous Si₃N₄ with 4.3 NH₂ and 4.3 NH per nm²; site 1; (*N)₃Si(NH₂); bond to NH₂", "note": "Its own record lists a doubt.", "r²SCAN+rVV10": 0.61, "HSE06-D3(BJ)": 0.69, "rev-vdW-DF2": 0.56, "RPBE": 1.13}, {"member": "amorphous Si₃N₄ with 4.3 NH₂ and 4.3 NH per nm²; site 2; (*N)₂(*NH)Si(NH₂); bond to NH₂", "note": "Other bonds changed too, so its value isn't this step's."}, {"member": "amorphous Si₃N₄ with 4.3 NH₂ and 4.3 NH per nm²; site 3; (*N)₃Si(NH₂); bond to NH₂", "note": "Its own record lists a doubt.", "r²SCAN+rVV10": 0.84, "HSE06-D3(BJ)": 0.97, "rev-vdW-DF2": 0.77, "RPBE": 1.39}, {"member": "α-cristobalite SiO₂(101) with 4.9 NH₂ per nm²; site 1; (*O)₃Si(NH₂); bond to NH₂", "note": "Its own record lists a doubt.", "r²SCAN+rVV10": 0.82, "CCSD(T) on a cluster": 1.11, "HSE06-D3(BJ)": 0.95, "rev-vdW-DF2": 0.81, "RPBE": 1.25, "ωB97M-V on a cluster": 1.01}, {"member": "α-cristobalite SiO₂(101) with 4.9 single silanols per nm²; site 1; (*O)₃Si(NH₂); bond to NH₂", "r²SCAN+rVV10": 0.71, "CCSD(T) on a cluster": 0.97, "HSE06-D3(BJ)": 0.81, "rev-vdW-DF2": 0.7, "RPBE": 1.11, "ωB97M-V on a cluster": 0.87}, {"member": "β-Si₃N₄(10-10) with 4.5 NH₂ and 4.5 NH per nm²; site 1; (*N)₃Si(NH₂); bond to NH₂", "r²SCAN+rVV10": 0.66, "CCSD(T) on a cluster": 0.86, "HSE06-D3(BJ)": 0.74, "rev-vdW-DF2": 0.62, "RPBE": 1.25, "ωB97M-V on a cluster": 0.76}], "agreement": {"margin": 0.03, "all methods but RPBE and ωB97M-V on a cluster and CCSD(T) on a cluster": {"on_each_member's_sign": {"agree": 7, "disagree": 0}, "on_each_pair's_order": {"agree": 20, "disagree": 0, "too_close_to_tell": 1}}, "all methods": {"on_each_member's_sign": {"agree": 7, "disagree": 0}, "on_each_pair's_order": {"agree": 17, "disagree": 2, "too_close_to_tell": 2}}, "HSE06-D3(BJ) against r²SCAN+rVV10": {"on_each_member's_sign": {"agree": 7, "disagree": 0}, "on_each_pair's_order": {"agree": 20, "disagree": 0, "too_close_to_tell": 1}, "mean_difference": 0.111, "mean_absolute_difference_as_percent_of_the_mean_size": 17.8, "mean_absolute_difference_in_changes_between_members_as_percent_of_their_mean_size": 11.4}, "rev-vdW-DF2 against r²SCAN+rVV10": {"on_each_member's_sign": {"agree": 7, "disagree": 0}, "on_each_pair's_order": {"agree": 20, "disagree": 0, "too_close_to_tell": 1}, "mean_difference": -0.0457, "mean_absolute_difference_as_percent_of_the_mean_size": 7.3, "mean_absolute_difference_in_changes_between_members_as_percent_of_their_mean_size": 16.3}, "RPBE against r²SCAN+rVV10": {"on_each_member's_sign": {"agree": 7, "disagree": 0}, "on_each_pair's_order": {"agree": 17, "disagree": 1, "too_close_to_tell": 3}, "mean_difference": 0.506, "mean_absolute_difference_as_percent_of_the_mean_size": 80.6, "mean_absolute_difference_in_changes_between_members_as_percent_of_their_mean_size": 33.3}, "ωB97M-V on a cluster against r²SCAN+rVV10": {"on_each_member's_sign": {"agree": 4, "disagree": 0}, "on_each_pair's_order": {"agree": 6, "disagree": 0}, "mean_difference": 0.128, "mean_absolute_difference_as_percent_of_the_mean_size": 20.5, "mean_absolute_difference_in_changes_between_members_as_percent_of_their_mean_size": 28.0}, "CCSD(T) on a cluster against r²SCAN+rVV10": {"on_each_member's_sign": {"agree": 3, "disagree": 0}, "on_each_pair's_order": {"agree": 3, "disagree": 0}, "mean_difference": 0.25, "mean_absolute_difference_as_percent_of_the_mean_size": 34.2, "mean_absolute_difference_in_changes_between_members_as_percent_of_their_mean_size": 56.3}}}, {"quantity": "the adsorption energy, in eV", "methods_and_checks": [{"for": ["Si(100)-(2×1), with one NH₂ and one H on each dimer, and every NH₂ on the same side of the row; site 1; (*Si)₂(*SiH)Si(NH₂); bond to NH₂", "α-cristobalite SiO₂(101) with 4.9 NH₂ per nm²; site 1; (*O)₃Si(NH₂); bond to NH₂", "α-cristobalite SiO₂(101) with 4.9 single silanols per nm²; site 1; (*O)₃Si(NH₂); bond to NH₂", "β-Si₃N₄(10-10) with 4.5 NH₂ and 4.5 NH per nm²; site 1; (*N)₃Si(NH₂); bond to NH₂"], "about": "Plane-wave PAW DFT on slabs in VASP 6.6.1, with no zero-point terms. A learned potential proposed the structures, r²SCAN+rVV10 converged them, and any other method is a single point on those. Where 17 saddles from the same search were set against experiments, mostly for small molecules on silicon and metals, r²SCAN+rVV10's energy from the gas was off by 0.38 eV on average (70% of their mean size), and too low in 16. Against seven measured activation energies of eliminations from silanes, halodisilanes and germanes in the gas, r²SCAN+rVV10 with zero-point terms was off by 0.18 eV on average (8%), and missed our mark on the changes between like reactions (0.28 eV off, or about 100% of their mean size). On those molecules ωB97M-V (7%) and CCSD(T) (5%) met our marks. The highest step of one atom's removal didn't predict the measured activation energies of eight whole etches of Si and SiO₂, and missed our mark. Three of those, all by halogens or their atoms, had a stage for which no path to a stable product was found, and the other five were off by 0.8 eV on average (about 80%). These checks, and any counts of repeated searches, are from calculations in our DFT code, another code. The quickest 26 of 28 steps that were searched afresh in both codes had the same sort of outcome, though in one a search found only a part of the path. Their r²SCAN+rVV10 barriers and other energies differed by a mean 0.018 eV (under 2%), and by at most 0.05 eV but for two reaction energies (0.13 and 0.28 eV), whose searches probably found different products. The other 2 weren't compared. RPBE has no dispersion term, so can put a state that dispersion binds, as it does a large adsorbed molecule, far too high. The methods' agreement is therefore also counted without it. A value “on a cluster” is a hybrid's on the slab, corrected to the named method on a cluster that is cut from it, and so isn't independent of that hybrid's."}, {"for": ["amorphous Si₂N₂O with 1.7 NH₂, 3.4 OH and 3.4 NH per nm²; site 2; (*N)(*O)₂Si(NH₂); bond to NH₂", "amorphous Si₃N₄ with 4.3 NH₂ and 4.3 NH per nm²; site 1; (*N)₃Si(NH₂); bond to NH₂", "amorphous Si₃N₄ with 4.3 NH₂ and 4.3 NH per nm²; site 2; (*N)₂(*NH)Si(NH₂); bond to NH₂", "amorphous Si₃N₄ with 4.3 NH₂ and 4.3 NH per nm²; site 3; (*N)₃Si(NH₂); bond to NH₂"], "about": "Plane-wave PAW DFT on slabs in VASP 6.6.1, with no zero-point terms. A learned potential proposed the structures, r²SCAN+rVV10 converged them, and any other method is a single point on those. Where 17 saddles from the same search were set against experiments, mostly for small molecules on silicon and metals, r²SCAN+rVV10's energy from the gas was off by 0.38 eV on average (70% of their mean size), and too low in 16. Against seven measured activation energies of eliminations from silanes, halodisilanes and germanes in the gas, r²SCAN+rVV10 with zero-point terms was off by 0.18 eV on average (8%), and missed our mark on the changes between like reactions (0.28 eV off, or about 100% of their mean size). On those molecules ωB97M-V (7%) and CCSD(T) (5%) met our marks. The highest step of one atom's removal didn't predict the measured activation energies of eight whole etches of Si and SiO₂, and missed our mark. Three of those, all by halogens or their atoms, had a stage for which no path to a stable product was found, and the other five were off by 0.8 eV on average (about 80%). These checks, and any counts of repeated searches, are from calculations in our DFT code, another code. The quickest 26 of 28 steps that were searched afresh in both codes had the same sort of outcome, though in one a search found only a part of the path. Their r²SCAN+rVV10 barriers and other energies differed by a mean 0.018 eV (under 2%), and by at most 0.05 eV but for two reaction energies (0.13 and 0.28 eV), whose searches probably found different products. The other 2 weren't compared. RPBE has no dispersion term, so can put a state that dispersion binds, as it does a large adsorbed molecule, far too high. The methods' agreement is therefore also counted without it."}], "members": [{"member": "Si(100)-(2×1), with one NH₂ and one H on each dimer, and every NH₂ on the same side of the row; site 1; (*Si)₂(*SiH)Si(NH₂); bond to NH₂", "r²SCAN+rVV10": -0.55, "HSE06-D3(BJ)": -0.52, "rev-vdW-DF2": -0.52, "RPBE": -0.19, "ωB97M-V on a cluster": -0.5}, {"member": "amorphous Si₂N₂O with 1.7 NH₂, 3.4 OH and 3.4 NH per nm²; site 2; (*N)(*O)₂Si(NH₂); bond to NH₂", "note": "Its own record lists a doubt.", "r²SCAN+rVV10": -0.91, "HSE06-D3(BJ)": -0.86, "rev-vdW-DF2": -0.83, "RPBE": -0.28}, {"member": "amorphous Si₃N₄ with 4.3 NH₂ and 4.3 NH per nm²; site 1; (*N)₃Si(NH₂); bond to NH₂", "note": "Its own record lists a doubt.", "r²SCAN+rVV10": -0.77, "HSE06-D3(BJ)": -0.77, "rev-vdW-DF2": -0.72, "RPBE": -0.29}, {"member": "amorphous Si₃N₄ with 4.3 NH₂ and 4.3 NH per nm²; site 2; (*N)₂(*NH)Si(NH₂); bond to NH₂", "note": "Its own record lists a doubt.", "r²SCAN+rVV10": -0.73, "HSE06-D3(BJ)": -0.69, "rev-vdW-DF2": -0.67, "RPBE": -0.23}, {"member": "amorphous Si₃N₄ with 4.3 NH₂ and 4.3 NH per nm²; site 3; (*N)₃Si(NH₂); bond to NH₂", "note": "Its own record lists a doubt.", "r²SCAN+rVV10": -0.74, "HSE06-D3(BJ)": -0.71, "rev-vdW-DF2": -0.69, "RPBE": -0.26}, {"member": "α-cristobalite SiO₂(101) with 4.9 NH₂ per nm²; site 1; (*O)₃Si(NH₂); bond to NH₂", "note": "Its own record lists a doubt.", "r²SCAN+rVV10": -0.58, "CCSD(T) on a cluster": -0.5, "HSE06-D3(BJ)": -0.53, "rev-vdW-DF2": -0.51, "RPBE": -0.21, "ωB97M-V on a cluster": -0.52}, {"member": "α-cristobalite SiO₂(101) with 4.9 single silanols per nm²; site 1; (*O)₃Si(NH₂); bond to NH₂", "r²SCAN+rVV10": -0.76, "CCSD(T) on a cluster": -0.68, "HSE06-D3(BJ)": -0.72, "rev-vdW-DF2": -0.7, "RPBE": -0.43, "ωB97M-V on a cluster": -0.69}, {"member": "β-Si₃N₄(10-10) with 4.5 NH₂ and 4.5 NH per nm²; site 1; (*N)₃Si(NH₂); bond to NH₂", "r²SCAN+rVV10": -0.59, "CCSD(T) on a cluster": -0.55, "HSE06-D3(BJ)": -0.58, "rev-vdW-DF2": -0.56, "RPBE": -0.19, "ωB97M-V on a cluster": -0.57}], "agreement": {"margin": 0.03, "all methods but RPBE and ωB97M-V on a cluster and CCSD(T) on a cluster": {"on_each_member's_sign": {"agree": 8, "disagree": 0}, "on_each_pair's_order": {"agree": 21, "disagree": 0, "too_close_to_tell": 7}}, "all methods": {"on_each_member's_sign": {"agree": 8, "disagree": 0}, "on_each_pair's_order": {"agree": 16, "disagree": 2, "too_close_to_tell": 10}}, "HSE06-D3(BJ) against r²SCAN+rVV10": {"on_each_member's_sign": {"agree": 8, "disagree": 0}, "on_each_pair's_order": {"agree": 21, "disagree": 0, "too_close_to_tell": 7}, "mean_difference": 0.0313, "mean_absolute_difference_as_percent_of_the_mean_size": 4.4, "mean_absolute_difference_in_changes_between_members_as_percent_of_their_mean_size": 14.8}, "rev-vdW-DF2 against r²SCAN+rVV10": {"on_each_member's_sign": {"agree": 8, "disagree": 0}, "on_each_pair's_order": {"agree": 21, "disagree": 0, "too_close_to_tell": 7}, "mean_difference": 0.0538, "mean_absolute_difference_as_percent_of_the_mean_size": 7.6, "mean_absolute_difference_in_changes_between_members_as_percent_of_their_mean_size": 14.8}, "RPBE against r²SCAN+rVV10": {"on_each_member's_sign": {"agree": 8, "disagree": 0}, "on_each_pair's_order": {"agree": 16, "disagree": 1, "too_close_to_tell": 11}, "mean_difference": 0.444, "mean_absolute_difference_as_percent_of_the_mean_size": 63.1, "mean_absolute_difference_in_changes_between_members_as_percent_of_their_mean_size": 80.5}, "ωB97M-V on a cluster against r²SCAN+rVV10": {"on_each_member's_sign": {"agree": 4, "disagree": 0}, "on_each_pair's_order": {"agree": 4, "disagree": 0, "too_close_to_tell": 2}, "mean_difference": 0.05, "mean_absolute_difference_as_percent_of_the_mean_size": 8.1, "mean_absolute_difference_in_changes_between_members_as_percent_of_their_mean_size": 25.0}, "CCSD(T) on a cluster against r²SCAN+rVV10": {"on_each_member's_sign": {"agree": 3, "disagree": 0}, "on_each_pair's_order": {"agree": 2, "disagree": 0, "too_close_to_tell": 1}, "mean_difference": 0.0667, "mean_absolute_difference_as_percent_of_the_mean_size": 10.4, "mean_absolute_difference_in_changes_between_members_as_percent_of_their_mean_size": 22.2}}}, {"quantity": "the reaction energy, in eV", "methods_and_checks": [{"for": ["Si(100)-(2×1), with one NH₂ and one H on each dimer, and every NH₂ on the same side of the row; site 1; (*Si)₂(*SiH)Si(NH₂); bond to NH₂", "α-cristobalite SiO₂(101) with 4.9 NH₂ per nm²; site 1; (*O)₃Si(NH₂); bond to NH₂", "α-cristobalite SiO₂(101) with 4.9 single silanols per nm²; site 1; (*O)₃Si(NH₂); bond to NH₂", "β-Si₃N₄(10-10) with 4.5 NH₂ and 4.5 NH per nm²; site 1; (*N)₃Si(NH₂); bond to NH₂"], "about": "Plane-wave PAW DFT on slabs in VASP 6.6.1, with no zero-point terms. A learned potential proposed the structures, r²SCAN+rVV10 converged them, and any other method is a single point on those. Where 17 saddles from the same search were set against experiments, mostly for small molecules on silicon and metals, r²SCAN+rVV10's energy from the gas was off by 0.38 eV on average (70% of their mean size), and too low in 16. Against seven measured activation energies of eliminations from silanes, halodisilanes and germanes in the gas, r²SCAN+rVV10 with zero-point terms was off by 0.18 eV on average (8%), and missed our mark on the changes between like reactions (0.28 eV off, or about 100% of their mean size). On those molecules ωB97M-V (7%) and CCSD(T) (5%) met our marks. The highest step of one atom's removal didn't predict the measured activation energies of eight whole etches of Si and SiO₂, and missed our mark. Three of those, all by halogens or their atoms, had a stage for which no path to a stable product was found, and the other five were off by 0.8 eV on average (about 80%). These checks, and any counts of repeated searches, are from calculations in our DFT code, another code. The quickest 26 of 28 steps that were searched afresh in both codes had the same sort of outcome, though in one a search found only a part of the path. Their r²SCAN+rVV10 barriers and other energies differed by a mean 0.018 eV (under 2%), and by at most 0.05 eV but for two reaction energies (0.13 and 0.28 eV), whose searches probably found different products. The other 2 weren't compared. RPBE has no dispersion term, so can put a state that dispersion binds, as it does a large adsorbed molecule, far too high. The methods' agreement is therefore also counted without it. A value “on a cluster” is a hybrid's on the slab, corrected to the named method on a cluster that is cut from it, and so isn't independent of that hybrid's."}, {"for": ["amorphous Si₂N₂O with 1.7 NH₂, 3.4 OH and 3.4 NH per nm²; site 2; (*N)(*O)₂Si(NH₂); bond to NH₂", "amorphous Si₃N₄ with 4.3 NH₂ and 4.3 NH per nm²; site 1; (*N)₃Si(NH₂); bond to NH₂", "amorphous Si₃N₄ with 4.3 NH₂ and 4.3 NH per nm²; site 2; (*N)₂(*NH)Si(NH₂); bond to NH₂", "amorphous Si₃N₄ with 4.3 NH₂ and 4.3 NH per nm²; site 3; (*N)₃Si(NH₂); bond to NH₂"], "about": "Plane-wave PAW DFT on slabs in VASP 6.6.1, with no zero-point terms. A learned potential proposed the structures, r²SCAN+rVV10 converged them, and any other method is a single point on those. Where 17 saddles from the same search were set against experiments, mostly for small molecules on silicon and metals, r²SCAN+rVV10's energy from the gas was off by 0.38 eV on average (70% of their mean size), and too low in 16. Against seven measured activation energies of eliminations from silanes, halodisilanes and germanes in the gas, r²SCAN+rVV10 with zero-point terms was off by 0.18 eV on average (8%), and missed our mark on the changes between like reactions (0.28 eV off, or about 100% of their mean size). On those molecules ωB97M-V (7%) and CCSD(T) (5%) met our marks. The highest step of one atom's removal didn't predict the measured activation energies of eight whole etches of Si and SiO₂, and missed our mark. Three of those, all by halogens or their atoms, had a stage for which no path to a stable product was found, and the other five were off by 0.8 eV on average (about 80%). These checks, and any counts of repeated searches, are from calculations in our DFT code, another code. The quickest 26 of 28 steps that were searched afresh in both codes had the same sort of outcome, though in one a search found only a part of the path. Their r²SCAN+rVV10 barriers and other energies differed by a mean 0.018 eV (under 2%), and by at most 0.05 eV but for two reaction energies (0.13 and 0.28 eV), whose searches probably found different products. The other 2 weren't compared. RPBE has no dispersion term, so can put a state that dispersion binds, as it does a large adsorbed molecule, far too high. The methods' agreement is therefore also counted without it."}], "members": [{"member": "Si(100)-(2×1), with one NH₂ and one H on each dimer, and every NH₂ on the same side of the row; site 1; (*Si)₂(*SiH)Si(NH₂); bond to NH₂", "r²SCAN+rVV10": -0.44, "HSE06-D3(BJ)": -0.37, "rev-vdW-DF2": -0.41, "RPBE": -0.45, "ωB97M-V on a cluster": -0.41}, {"member": "amorphous Si₂N₂O with 1.7 NH₂, 3.4 OH and 3.4 NH per nm²; site 2; (*N)(*O)₂Si(NH₂); bond to NH₂", "note": "Its own record lists a doubt. It's to the lowest product found. The path's own is -0.40 eV in r²SCAN+rVV10.", "r²SCAN+rVV10": -0.5, "HSE06-D3(BJ)": -0.45, "rev-vdW-DF2": -0.45, "RPBE": -0.48}, {"member": "amorphous Si₃N₄ with 4.3 NH₂ and 4.3 NH per nm²; site 1; (*N)₃Si(NH₂); bond to NH₂", "note": "Its own record lists a doubt.", "r²SCAN+rVV10": -0.56, "HSE06-D3(BJ)": -0.5, "rev-vdW-DF2": -0.53, "RPBE": -0.6}, {"member": "amorphous Si₃N₄ with 4.3 NH₂ and 4.3 NH per nm²; site 2; (*N)₂(*NH)Si(NH₂); bond to NH₂", "note": "Its own record lists a doubt. It's to the lowest product found.", "r²SCAN+rVV10": -0.66, "HSE06-D3(BJ)": -0.58, "rev-vdW-DF2": -0.61, "RPBE": -0.68}, {"member": "amorphous Si₃N₄ with 4.3 NH₂ and 4.3 NH per nm²; site 3; (*N)₃Si(NH₂); bond to NH₂", "note": "Its own record lists a doubt.", "r²SCAN+rVV10": -0.56, "HSE06-D3(BJ)": -0.49, "rev-vdW-DF2": -0.52, "RPBE": -0.6}, {"member": "α-cristobalite SiO₂(101) with 4.9 NH₂ per nm²; site 1; (*O)₃Si(NH₂); bond to NH₂", "note": "Its own record lists a doubt. It's to the lowest product found. The path's own is -0.37 eV in r²SCAN+rVV10.", "r²SCAN+rVV10": -0.58, "HSE06-D3(BJ)": -0.51, "rev-vdW-DF2": -0.54, "RPBE": -0.56}, {"member": "α-cristobalite SiO₂(101) with 4.9 single silanols per nm²; site 1; (*O)₃Si(NH₂); bond to NH₂", "note": "It's to the lowest product found. The path's own is -0.32 eV in r²SCAN+rVV10.", "r²SCAN+rVV10": -0.41, "HSE06-D3(BJ)": -0.34, "rev-vdW-DF2": -0.35, "RPBE": -0.41}, {"member": "β-Si₃N₄(10-10) with 4.5 NH₂ and 4.5 NH per nm²; site 1; (*N)₃Si(NH₂); bond to NH₂", "note": "It's to the lowest product found. The path's own is -0.66 eV in r²SCAN+rVV10.", "r²SCAN+rVV10": -0.79, "HSE06-D3(BJ)": -0.71, "rev-vdW-DF2": -0.74, "RPBE": -0.8}], "agreement": {"margin": 0.03, "all methods but RPBE and ωB97M-V on a cluster": {"on_each_member's_sign": {"agree": 8, "disagree": 0}, "on_each_pair's_order": {"agree": 24, "disagree": 0, "too_close_to_tell": 4}}, "all methods": {"on_each_member's_sign": {"agree": 8, "disagree": 0}, "on_each_pair's_order": {"agree": 23, "disagree": 0, "too_close_to_tell": 5}}, "HSE06-D3(BJ) against r²SCAN+rVV10": {"on_each_member's_sign": {"agree": 8, "disagree": 0}, "on_each_pair's_order": {"agree": 24, "disagree": 0, "too_close_to_tell": 4}, "mean_difference": 0.0688, "mean_absolute_difference_as_percent_of_the_mean_size": 12.2, "mean_absolute_difference_in_changes_between_members_as_percent_of_their_mean_size": 7.8}, "rev-vdW-DF2 against r²SCAN+rVV10": {"on_each_member's_sign": {"agree": 8, "disagree": 0}, "on_each_pair's_order": {"agree": 24, "disagree": 0, "too_close_to_tell": 4}, "mean_difference": 0.0438, "mean_absolute_difference_as_percent_of_the_mean_size": 7.8, "mean_absolute_difference_in_changes_between_members_as_percent_of_their_mean_size": 8.8}, "RPBE against r²SCAN+rVV10": {"on_each_member's_sign": {"agree": 8, "disagree": 0}, "on_each_pair's_order": {"agree": 23, "disagree": 0, "too_close_to_tell": 5}, "mean_difference": -0.01, "mean_absolute_difference_as_percent_of_the_mean_size": 3.6, "mean_absolute_difference_in_changes_between_members_as_percent_of_their_mean_size": 19.5}}}]}